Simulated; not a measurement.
{"step": "CH3C(CH)CHC(CH2)CH2* + O* → CH3C(C)CHC(CH2)CH2* + OH*", "face": "Ru(10-15)", "about": "Part of a network of reactions for the thermal atomic layer deposition of Ru on itself. The slab was cut from the crystal at rev-vdW-DF2's lattice (a = 2.711, c = 4.276 Å), and is 7.2 Å thick, with its lowest 50% of atoms held. It has narrow (0001) terraces, between steps of both close-packed sorts. In rev-vdW-DF2's tests of this slab with Cl, CO and an adatom, a finer k-mesh than the energies' moved an energy of adsorption by up to 0.01 eV (0.6%), a wider cell (where the site was the same) by 0.01 eV (0.6%), and more held layers by 0.13 eV (7.0%), where the percentages are of those energies' mean size.", "method": "Plane-wave PAW DFT in our DFT code. rev-vdW-DF2 made the structures and vibrations, from starts that learned potentials proposed, and r²SCAN+rVV10, optB88-vdW and RPBE are single points on those structures. optB88-vdW is close kin to rev-vdW-DF2, so their agreement shows little, and RPBE has no dispersion, so it binds large fragments too weakly. A star marks what is adsorbed. Each fragment is alone in its cell on a clean face, where a film that grows is crowded and rough. Energies are electronic, with no zero-point energy unless they say so. The slab is Ru80, with its lowest 40 atoms held, in a cell of 1.35 nm² by 25 Å, with a dipole correction. Its k-mesh is 2×2 shifted for structures and 3×3 for energies, which are extrapolated from a Gaussian smearing of 0.2 eV. Each energy had a search for lower electronic states. rev-vdW-DF2's also tested for a magnet, and the other methods have spin only where it found one. Wavenumbers are with the slab held still, so by the reduced mass the stretch of a bond to one of its atoms is too low, by up to about half where that atom is much the lighter. Reactants and products are each at their lowest found, and apart, from runs that aren't among those timed here. Atoms count as bonded within 1.22 times the sum of their covalent radii plus 0.1 Å, and hollows of different stacking aren't told apart.", "search": "The learned potential PET-MAD began 18 scans and 40 guesses with the bonds half made, and refined the lowest, which it also tried at 24 other places. Another learned potential climbed from 32 copies of the lowest tops. DFT tried 3 of the lowest paths, and a lower one may exist. Moves between sites and conformers are taken to be faster than the step. One calculator jumped between all these structures, which is the likely cause of any warning on its trajectory's energy.", "known_errors": ["Against 15 barriers of small molecules on Ru, Rh, Ir and NiAl, derived from measurements (three are those of functionals that match molecular beams, one of them RPBE), the mean absolute error was 0.41 eV (46% of the mean size) in rev-vdW-DF2, 0.50 (55%) in r²SCAN+rVV10, 0.35 (39%) in optB88-vdW and 0.16 (18%) in RPBE. On average rev-vdW-DF2 put the 7 from the gas 0.56 eV (77%) too low, the 5 splittings on the surface 0.29 eV (31%) too low and the 3 recombinations 0.28 eV (22%) too high. In rev-vdW-DF2, 29 differences between them of over 0.2 eV (0.87 on average) were 58% off, and 86% had the right sign. So rev-vdW-DF2 missed our pass mark (0.2 eV and 25%, with differences under 50% off and 85% right in sign). RPBE met it. Trends between faces are barely tested. No measured case had a halogen, a precursor or a large ligand, or was on Mo or a silicide.", "A random 162 steps were searched again on PET-MAD alone, about three times as hard and from another seed. In rev-vdW-DF2 its top was over 0.1 eV lower (about 14% of a typical barrier) in 24, and that much higher in 11. Only 10 of the lower ones were converged saddles that lead to the products, and those were at most 0.5 eV lower.", "As a test of the program alone, VASP made r²SCAN+rVV10 single points on the same structures for 1099 steps of smaller fragments without spin. Its barriers differed from our DFT code's by a mean 0.004 eV (0.6% of their mean size), and by at most 0.03."], "outcome": "The top is a saddle that was converged on DFT's forces, with a negative curvature along its mode. DFT relaxations from its two sides gave the structures before and after it. Those could stop at 0.05 eV/Å, so either may be a shelf and no true minimum.", "top_above_the_reactants_eV": {"rev-vdW-DF2": 1.06, "r²SCAN+rVV10": 1.1, "optB88-vdW": 1.17, "RPBE": 1.33, "range": "0.27 eV, 23% of their mean size (0.11 eV without RPBE)"}, "reaction_energy_eV": {"rev-vdW-DF2": -0.24, "r²SCAN+rVV10": -0.36, "optB88-vdW": -0.13, "RPBE": -0.1, "range": "0.26 eV, 125% of their mean size (0.23 eV without RPBE)", "signs": "agree"}, "rates": {"about": "By transition-state theory, at kT/h over the highest in free energy of the top and the two sides, with no tunnelling, diffusion or count of equivalent paths. Where two fragments meet, a constant is per site, and is to be multiplied by both coverages. The adsorbate's atoms vibrate harmonically on a rigid slab, with imaginary modes and those under 50 cm⁻¹ raised to that, which understates the entropy of what is loosely bound.", "°C": [200, 300, 400], "forward": {"rev-vdW-DF2_zero_point_change_to_the_top_eV": -0.18, "rev-vdW-DF2_prefactor_over_the_top_at_300_°C_per_s": "3.7e+12", "log10_rate_constant_per_s": {"rev-vdW-DF2": [3.1, 4.8, 6.0], "r²SCAN+rVV10": [2.7, 4.5, 5.8], "optB88-vdW": [1.9, 3.8, 5.2], "RPBE": [0.2, 2.4, 4.0], "range": [2.9, 2.4, 2.0], "range_without_RPBE": [1.2, 1.0, 0.8]}}, "backward": {"rev-vdW-DF2_zero_point_change_to_the_top_eV": -0.11, "rev-vdW-DF2_prefactor_over_the_top_at_300_°C_per_s": "1.8e+12", "log10_rate_constant_per_s": {"rev-vdW-DF2": [-0.4, 1.8, 3.4], "r²SCAN+rVV10": [-2.1, 0.4, 2.2], "optB88-vdW": [-0.4, 1.8, 3.4], "RPBE": [-1.8, 0.7, 2.4], "range": [1.7, 1.4, 1.2], "range_without_RPBE": [1.7, 1.4, 1.2]}}}, "in_rev-vdW-DF2": {"apart": {"CH3C(CH)CHC(CH2)CH2*": "C to 2 Ru; C to 1 Ru (×4)", "O*": "O to 2 Ru", "CH3C(C)CHC(CH2)CH2*": "C to 3 Ru; C to 1 Ru (×5); H to 1 Ru", "OH*": "O to 2 Ru"}, "along_the_path": {"before": {"eV_against_the_top_on_the_structures_mesh": -0.55, "parting_C1–H2_Å": 1.16, "forming_H2–O17_Å": 2.39, "bonded": "C to 3 Ru; C to 1 Ru (×4); O to 2 Ru"}, "top": {"eV_against_the_top_on_the_structures_mesh": 0.0, "parting_C1–H2_Å": 1.26, "forming_H2–O17_Å": 1.35, "bonded": "C to 3 Ru; C to 1 Ru (×4); O to 2 Ru"}, "after": {"eV_against_the_top_on_the_structures_mesh": -0.87, "parting_C1–H2_Å": 2.71, "forming_H2–O17_Å": 0.98, "bonded": "C to 3 Ru; C to 1 Ru (×4); O to 2 Ru"}}, "at_the_top": {"bonds_to_the_slab_Å": {"C1–Ru(s)": [2.04, 2.04, 2.2], "C3–Ru(s)": [2.2], "C8–Ru(s)": [2.19], "C11–Ru(s)": [2.12], "C14–Ru(s)": [2.16], "O17–Ru(s)": [1.96, 2.0]}, "own_bonds_Å": {"C1–H2": 1.26, "C1–C3": 1.46, "C3–C4": 1.51, "C3–C8": 1.51, "C8–C10": 1.46, "C10–C11": 1.45, "C10–C14": 1.46}, "bader_charge_e": -1.55, "bader_charges_e": {"C1": -0.6, "C3": -0.06, "C4": 0.03, "C8": -0.13, "C10": -0.05, "C11": -0.18, "C14": -0.17, "O17": -0.9}, "work_function_eV": {"clean": 4.87, "with_it": 4.57}, "d_band_centre_of_the_bonded_atoms_when_clean_eV": -1.44, "largest_move_of_a_slab_atom_Å": 0.18, "wavenumbers_cm-1": "1118i 102 111 144 154 248 275 298 310 323 365 384 400 426 485 513 516 573 611 630 655 669 749 820 859 866 925 949 976 993 999 1068 1141 1171 1201 1223 1286 1319 1350 1402 1409 1426 1432 2915 2955 2959 2989 2995 3029 3034 3103", "structure_Å": "C1 0.00 0.00 0.13; H2 1.07 -0.31 0.73; C3 -0.95 0.25 1.21; C4 -0.79 -0.59 2.45; H5 -0.05 -0.10 3.12; H6 -1.71 -0.72 3.03; H7 -0.41 -1.59 2.19; C8 -1.46 1.67 1.32; H9 -0.70 2.42 1.60; C10 -2.81 1.93 1.81; C11 -3.74 0.86 2.08; H12 -4.68 1.16 2.56; H13 -3.34 -0.09 2.46; C14 -3.28 3.31 1.96; H15 -4.12 3.44 2.67; H16 -2.50 4.06 2.09; O17 2.30 -0.02 1.21; Ru(s) 0.36 1.24 -1.44; Ru(s) 0.64 -1.50 -1.35; Ru(s) -1.82 -0.43 -0.70; Ru(s) -2.03 2.25 -0.72; Ru(s) -4.13 0.67 0.01; Ru(s) -4.25 3.43 0.04; Ru(s) 2.69 1.48 -0.06; Ru(s) 3.02 -1.31 -0.08"}}, "run_times": ["a search for a fragment's poses with the learned potential PET-MAD (96 atoms): 705 s on 16 vCPUs (AMD EPYC).", "a search for a step's saddles with the learned potential PET-MAD (97 atoms): 1,693 s on 16 vCPUs (AMD EPYC).", "rev-vdW-DF2 search for a saddle and its ends in our DFT code, with the learned potential PET-MAD choosing the steps, 2 runs (97 atoms): 549 to 1,042 s each on 16 vCPUs (AMD EPYC).", "rev-vdW-DF2 relaxation of a slab in our DFT code (80 atoms): 45 s on 16 vCPUs (AMD EPYC).", "rev-vdW-DF2 single point on a slab in our DFT code, with a search for lower electronic states, 3 runs (80 to 97 atoms): 31 to 828 s each on 16 vCPUs (AMD EPYC).", "r²SCAN+rVV10 single point on a slab in our DFT code, with a search for lower electronic states, 2 runs (80 to 97 atoms): 170 to 271 s each on 16 vCPUs (AMD EPYC).", "optB88-vdW single point on a slab in our DFT code, with a search for lower electronic states, 2 runs (80 to 97 atoms): 45 to 121 s each on 16 vCPUs (AMD EPYC).", "RPBE single point on a slab in our DFT code, with a search for lower electronic states, 2 runs (80 to 97 atoms): 39 to 151 s each on 16 vCPUs (AMD EPYC, Intel Xeon).", "searches for saddles and their ends with a learned potential, and not DFT (97 atoms): 23 s on one shared H100.", "rev-vdW-DF2 force constants of an adsorbate by finite differences in our DFT code, 3 runs (97 atoms): 1,028 to 2,433 s each on 16 vCPUs (AMD EPYC, Intel Xeon)."]}